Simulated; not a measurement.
{"formula": "Y2MgMnO6", "space_group": "C2/m", "property": "surface energy and band edges", "of": {"face": "(1 1 0)", "termination": "half a plane of Mg, with O at 0.85 Å beneath it as cut"}, "method": {"name": "r²SCAN+U (U = 1.7 eV on Mn) on a slab, with HSE06 for the band edges that are marked so", "program": "dft", "known_error": "Magnets with a gap are untested, and on ten faces of other crystals ionisation energies were on average 0.8 eV too low in r²SCAN and 0.4 eV off in HSE06, and up to 1.7 and 1.1 too low. No slab in those tests had a U."}, "notes": ["The slab was started in the crystal's magnetic order, and no other was tried at the face.", "The band edges are the crystal's own, and leave out the face's states in the gap.", "The moments are sizes, for each element's outermost atoms, however deep those lie. Each is within a sphere whose radius is about 0.4 of its atom's shortest bond, so a change in that bond at the face changes the value by that alone.", "The cut leaves half of one plane on each side, and a face that ends in a whole plane can have very different values.", "The cut breaks 16.0 Y–O (2.31 to 2.74 Å) and 12.0 Mg–O (2.00 to 2.08 Å) bonds per nm², for the two new faces together.", "With a U, the d or f electrons at a face may have several states, and no other was sought.", "The slab is bare and stoichiometric. A learned potential (PET-OMat) chose its cut and starting positions, from which r²SCAN+U relaxed it, with its middle held. A reconstruction may have been missed.", "The remaining notes are on the crystal's structure and ground state.", "In our tests on oxides, the gap in r²SCAN with a U missed measured ones by 0.5 eV on average, and was about as often too wide as too narrow.", "r²SCAN+U can choose the wrong magnetic order, or give one to a crystal that really has none."], "caution": "Some of these results are doubtful; see the notes after them.", "structure": {"cell": {"a": 9.269, "b": 5.312, "c": 5.358, "beta": 124.35}, "sites": [["Y", "4i", 0.2486, 0, 0.7279], ["Mg", "2a", 0, 0, 0], ["Mn", "2d", 0, 0.5, 0.5], ["O", "4i", 0.2624, 0, 0.1562], ["O", "8j", 0.0608, 0.2553, 0.3206]], "relaxed_in": "r²SCAN+U (U = 1.7 eV on Mn)", "starting_structure": "a calculated one from the Alexandria database", "slab": {"atoms": 100, "thickness_A": 21.8, "surface_cell": {"a": 5.41, "b": 9.23, "gamma": 89.8}}}, "values": {"surface_energy_J_per_m2": 1.61, "ionisation_energy_eV": 4.93, "electron_affinity_eV": 1.82, "ionisation_energy_hse06_eV": 5.54, "electron_affinity_hse06_eV": 1.32, "gap_at_face_eV": 2.53, "empty_surface_states_below_conduction_bottom_eV": 0.59, "tensile_surface_stress_averaged_over_directions_N_per_m": -1.3, "outer_atoms_move_out_from_slab_middle_A": {"Mg": -0.32}, "moment_within_spheres_of_topmost_atoms_μB": {"Mn": 2.54}, "their_moment_within_spheres_in_the_crystal_μB": {"Mn": 2.57}}, "ground_state": {"method": "r²SCAN+U", "program": "dft", "energy_above_hull_meV_per_atom": 49, "magnetic_order": "antiferromagnetic"}, "notes_on_the_results": {"notes": ["Relaxed in a learned potential, the crystal itself gains a little by distorting, which may have lowered this surface energy by up to 0.07 J/m².", "The surface stress isn't converged with thickness: a thinner slab gives -0.3 N/m.", "The remaining notes are on the crystal's structure and ground state.", "The crystal lies 49 meV per atom above another structure of this formula, one from Alexandria in space group P2_1/c."]}, "run_times": {"this_property": ["The learned potential PET-OMat, first guess at the structure, which DFT may not use (20 atoms): 10 s on 4 vCPUs (AMD EPYC).", "The learned potential PET-OMat, screening and relaxations of candidate slabs, 4 runs: from 74 s (at most 96 atoms, 1 face) to 9.4 min (at most 200 atoms, 4 faces) on 16 vCPUs, summing to 18 min.", "r²SCAN+U relaxation in a fixed cell, 6 runs (spin-polarised, cell with vacuum): from 48 s (60 atoms, 6 k-points, 5 steps) to 3.8 min (100 atoms, 6 k-points, 7 steps) on 16 vCPUs, summing to 12 min.", "r²SCAN+U single point, 12 runs (spin-polarised): from 11 s (20 atoms, 60 k-points) to 3.0 min (100 atoms, 12 k-points, cell with vacuum) on 16 vCPUs (Intel Xeon), summing to 12 min.", "r²SCAN+U single point with band energies, 3 runs (12 k-points, spin-polarised, cell with vacuum): from 2.6 min (60 atoms, bands at 29 k-points) to 7.8 min (100 atoms, bands at 22 k-points) on 16 vCPUs (Intel Xeon), summing to 13 min.", "r²SCAN+U single point with band energies, 2 runs (20 atoms, bands at 1 k-point, spin-polarised): 24 s (24 k-points) and 29 s (32 k-points) on 4 vCPUs (Intel Xeon).", "HSE06 single point with band energies (20 atoms, 24 k-points, bands at 2 k-points, spin-polarised): 42 s on 16 vCPUs (Intel Xeon).", "HSE06 single point, 3 runs (6 k-points, spin-polarised, cell with vacuum): from 2.9 min (40 atoms) to 5.9 min (60 atoms) on 16 vCPUs (Intel Xeon), summing to 12 min.", "Together these used 18 vCPU-hours.", "These runs were for 3 cuts of its faces together."]}}